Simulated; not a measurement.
{"formula": "NiS", "space_group": "P6_3/mmc", "property": "altermagnetism and spin splitting", "method": {"name": "r²SCAN", "program": "dft", "known_error": "Its classing of a given order agreed with a second analysis for all 137 antiferromagnets in our tests, and r²SCAN overstated the largest splitting by 40% in the one metal that we set against photoemission (Yang et al., arXiv:2405.12575)."}, "notes": ["In the calculated order, spins are opposed in all of the Ni–Ni pairs at 2.70 Å and in none at 3.47 Å. The real crystal's pattern can be another.", "A mean splitting is over a k-mesh with points where symmetry allows no splitting, which in our tests made it typically 5% too low, and can hide most of a small one.", "The search can miss an order that alternates from cell to cell, which would be no altermagnet. In our tests on 166 altermagnets that such a search had put below all other sorts of order, a missed one cut that lead by over 25% in a quarter of them, and lay below the altermagnet in two.", "The remaining notes are on the crystal's structure and ground state.", "r²SCAN's large moments can open a gap in a chalcogenide or pnictide of Fe, Co or Ni that is really a metal, as FeSe is, though a real gap may also be over twice as wide.", "r²SCAN can choose the wrong magnetic order, or give one to a crystal that really has none."], "values": {"is_altermagnet": true, "largest_spin_moment_within_a_sphere_μB": 1.21, "wave_type": "g", "mean_splitting_in_the_top_1_eV_of_filled_states_eV": 0.176, "mean_splitting_in_the_bottom_1_eV_of_empty_states_eV": 0.13, "largest_splitting_in_those_filled_states_eV": 0.859, "is_clearly_below_other_sorts_of_order": true, "best_other_order_less_best_altermagnet_meV_per_magnetic_atom": 111}, "measured": ["Measured: ordered moment 1.7 μB (nickel arsenide structure, for Ni, low-temperature antiferromagnetic phase).", "Measured: ordered moment 1.66 μB (NiAs type, for Ni, 4.2 K, neutron diffraction).", "Measured: ordered moment 1.66 μB (for Ni, 4.2 K, neutron powder diffraction)."], "structure": {"cell": {"a": 3.466, "c": 5.395}, "sites": [["Ni", "2a", 0, 0, 0], ["S", "2c", "1/3", "2/3", 0.25]], "relaxed_in": "r²SCAN", "starting_structure": "a measured one from the Crystallography Open Database"}, "ground_state": {"method": "r²SCAN", "program": "dft", "energy_above_hull_meV_per_atom": 0, "magnetic_order": "antiferromagnetic"}, "notes_on_the_results": {"notes": ["It is an altermagnet, of g-wave type. No translation or inversion takes one spin's atoms to the other's, but a sixfold screw rotation does. So the two spins' bands are split, with a sign that changes across four surfaces through Γ. Of the orders that were searched, the best that isn't an altermagnet lies 111 meV per Ni higher. That compares the best order of each sort on the structure and k-points of the search's rougher runs, and so leaves out what each gains by relaxing.", "The splittings leave out spin–orbit coupling, and are between each band and the same band of the other spin at its k-point. The largest splitting found in the top 1 eV of the filled states is 0.86 eV, between −1.11 and −0.25 eV from the valence top, at a point near k = (0.27, 0, 0.23). Bands are paired in order of energy, which understates a splitting where they cross. Here k is in the reciprocal axes of the conventional cell."]}}